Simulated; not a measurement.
{"series": "Co on Li's site in different crystals", "what_changes": "the host, in order of its band gap", "about": "These values are gathered from the members' own records, and the series may have further members that aren't given here. A pair of members is compared in the methods that have both. The methods disagree on it if two put it in opposite orders, each by more than any stated margin, and it's otherwise too close to tell if one is within that margin. Signs are counted likewise. A percentage is null where the mean size is within the margin. Agreement between methods doesn't show that they're right.", "quantities": [{"quantity": "the donor level, at which it stops being positive, in eV below the conduction-band bottom", "methods_and_checks": ["Each member is one guest atom in a supercell at one k-point, corrected for the cell's size, and usually by a larger cell in r²SCAN, which in narrow gaps has four. With VASP its structures were searched for in PBEsol and relaxed in r²SCAN, with rVV10 where that is named. The hybrids HSE06 and DD-RSH-CAM, in our DFT code, start mainly from those and from each other's, and r²SCAN's levels are set against HSE06's band edges, so the three aren't independent. Spin–orbit coupling is left out. Where an element has several sites, members may be on different ones. A value that isn't settled is left out, and the members' own records have further doubts. On 104 measured levels r²SCAN was 14% of the gap off on average, which passed our mark. It missed on 3d metals on a site and in Ge. On 105 measured levels HSE06 was 13% of the gap off on average, which passed our mark. It missed on 3d metals on a site, on interstitials and in Ge. On 98 measured levels DD-RSH-CAM was 16% of the gap off on average, which passed our mark. It missed on 3d metals on a site, on interstitials, in Ge, on single acceptors, on interstitial hydrogen and on 3d metals. The tests of the method as it's run here weren't blind: the calculation, and our rules for which values count, were refined after results on those cases had been seen, though nothing was fitted to them. In earlier blind tests against measurement, all three passed our mark on hydrogen and missed it on single donors, and r²SCAN passed it on 3d metals and missed it on single acceptors. A level in the gap is never negative, so the tally of signs says nothing here."], "members": [{"member": "LiNbO3 (R3c)", "note": "It has no larger supercell.", "r²SCAN": 1.18, "HSE06": 0.57, "DD-RSH-CAM": 0.78}, {"member": "LiTaO3 (R3c)", "note": "It isn't settled in DD-RSH-CAM.", "r²SCAN": 1.34, "HSE06": 0.83}], "agreement": {"margin": 0.05, "all methods": {"on_each_member's_sign": {"agree": 2, "disagree": 0}, "on_each_pair's_order": {"agree": 1, "disagree": 0}}, "HSE06 against r²SCAN": {"on_each_member's_sign": {"agree": 2, "disagree": 0}, "on_each_pair's_order": {"agree": 1, "disagree": 0}, "mean_difference": -0.56, "mean_absolute_difference_as_percent_of_the_mean_size": 44.4, "mean_absolute_difference_in_changes_between_members_as_percent_of_their_mean_size": 62.5}}}, {"quantity": "formation energy from the elements at 0 K, with the Fermi level in mid-gap, in eV", "methods_and_checks": ["The guest comes from its element at 0 K, and any atom that it replaces returns to its own, so no compound limits their chemical potentials. The Fermi level is in the middle of HSE06's gap, and each method has its own lowest charge there. The elements have r²SCAN's structures and magnetic orders in each method, but for weak moments and moves worth under 0.05 eV, and any change that r²SCAN found in a larger supercell is added in each. Unless it's noted otherwise, the r²SCAN and rev-vdW-DF2 values are VASP's, shifted by our DFT code's difference from it on single points in r²SCAN. The HSE06 value comes from the same code and supercells as its levels, with no dispersion forces. The rev-vdW-DF2 value comes from single points in VASP on r²SCAN's structures and spins, at each charge within 0.5 eV of the lowest in r²SCAN. HSE06's and rev-vdW-DF2's formation energies haven't been checked against measurements."], "members": [{"member": "LiNbO3 (R3c)", "note": "It has no larger supercell.", "r²SCAN": 1.69, "rev-vdW-DF2": 2.14}, {"member": "LiTaO3 (R3c)", "note": "The charge in mid-gap is +1 in r²SCAN, +1 in HSE06, +2 in rev-vdW-DF2. HSE06's value rests on elemental Co, and a hybrid is poorly suited to a magnetic metal.", "r²SCAN": 2.04, "HSE06": 0.88, "rev-vdW-DF2": 2.64}], "agreement": {"margin": 0.1, "all methods": {"on_each_member's_sign": {"agree": 2, "disagree": 0}, "on_each_pair's_order": {"agree": 1, "disagree": 0}}, "rev-vdW-DF2 against r²SCAN": {"on_each_member's_sign": {"agree": 2, "disagree": 0}, "on_each_pair's_order": {"agree": 1, "disagree": 0}, "mean_difference": 0.525, "mean_absolute_difference_as_percent_of_the_mean_size": 28.2, "mean_absolute_difference_in_changes_between_members_as_percent_of_their_mean_size": 42.9}}}]}